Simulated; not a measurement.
{"formula": "Ca3Zn2In4", "space_group": "C2/m", "property": "optical response and colour of a metal", "method": {"name": "r²SCAN", "program": "dft", "known_error": "In our tests on 21 metals, its reflectance near 633 nm missed the measured one by 4 percentage points in the median, but by 19 to 28 in copper, TiN and AuAl₂, and in an earlier test by 38 in VN."}, "notes": ["The spectrum is that of independent particles, without local fields or spin–orbit coupling. The free electrons' damping isn't calculated, but taken as 0.1 eV. The transitions between bands are smeared by 0.1 eV, and their lifetimes, which would smooth peaks and dips, are left out.", "A reflectance is a flat surface's at normal incidence, and the colour is that of its mirror reflection in daylight. They and ε are means over polarisations. The film is free-standing and has that mean ε, and the sunlight is AM1.5G. The sphere is far smaller than the wavelength, and a value for a range is a mean over photon energy. The dip is the lowest clear local minimum from 390 to 750 nm, and its place is only rough.", "The lowest plasmon is taken as the first energy at which ε₁ rises through zero with an ε₂ under 2, or under 5 if that zero is sharp. The strongest peak of energy loss can lie far higher. Over 8 eV ε₁ often grazes zero, so the plasmon can be many eV wide, and another zero could have counted. Its energy hasn't been tested against measurement."], "values": {"unscreened_plasma_energy_of_free_electrons_eV": 3.37, "least_unscreened_plasma_energy_over_polarisations_eV": 2.84, "polarisation_of_plasmon_and_onset": "in the direction in which the crystal conducts best", "lowest_plasmon_eV": 11.73, "interband_onset_eV": null, "reflectance_percent": {"450 nm": 53, "550 nm": 61, "633 nm": 67, "650 nm": 67}, "permittivity_at_633_nm": {"ε1": -9.2, "ε2": 26}, "dip_in_reflectance": {"wavelength_nm": 420, "reflectance_percent": 52}, "interband_ε2": {"0.5 eV": 26, "0.75 eV": 15, "1 eV": 35, "1.25 eV": 30, "1.5 eV": 36, "2 eV": 24, "3 eV": 14, "5 eV": 4.4}, "plasmonic_quality_−ε1/ε2_at_633_nm": 0.36, "colour_CIELAB": {"L*": 83, "a*": 2, "b*": 7, "C*": 8}, "sunlight_absorbed_by_an_opaque_piece_percent": 40, "daylight_through_a_10_nm_film_percent": 23, "width_of_hyperbolic_range_eV": 0.0, "absorption_of_a_small_sphere_in_water_um2_per_um3": {"400 to 700 nm": 18, "700 to 1350 nm": 2.9}, "mean_interband_ε2_from_800_to_2500_nm": 27}, "structure": {"cell": {"a": 11.131, "b": 4.744, "c": 9.242, "beta": 112.71}, "sites": [["Ca", "2a", 0, 0, 0], ["Ca", "4i", 0.3254, 0, 0.3517], ["Zn", "4i", 0.3994, 0, 0.7284], ["In", "4i", 0.0297, 0, 0.3593], ["In", "4i", 0.2578, 0, 0.9124]], "relaxed_in": "r²SCAN", "starting_structure": "a calculated one from the Alexandria database"}, "ground_state": {"method": "r²SCAN", "program": "dft", "energy_above_hull_meV_per_atom": 16, "magnetic_order": "none"}, "notes_on_the_results": {"notes": ["The free electrons' plasma energy is 3.37 eV (4.1 nearly perpendicular to the bc plane, 3.0 at 5° from c and 2.8 along b). The plasmon is given for light polarised in the direction in which the crystal conducts best. That polarisation's ε₁ first rises through zero at 0.68 eV, but with an ε₂ of 19 that is too damped to count as a plasmon. The lowest zero that is sharp, or has little loss, is the plasmon at 11.73 eV.", "Up to 8 eV, the mean ε₂ of the transitions between bands has a local peak of 39 at 1.6 eV. For light polarised in the direction in which the crystal conducts best, the ε₂ of the transitions between bands is already over 1 at 0.3 eV, the lowest energy that is looked at, so no onset is given. A clear window, in which it stays under 1 just above the plasmon, is looked for only where the plasmon lies under 5 eV.", "At 633 nm, depending on the polarisation, the reflectance runs from 65 to 69%, a contrast of 4 points.", "The absorption of a small sphere of it in water has no strong, clear peak between 0.5 and 5 eV, but rises to 112 μm² per μm³ by 5 eV. The sphere's plasmon needs ε₁ near −3.5 and a small ε₂.", "From 1.09 eV to 1.78 eV, ε₁ is negative for one polarisation and positive for another, and that is the widest of several such stretches. But to count as hyperbolic it has to be larger in size than ε₂ in both, and no such range is 0.05 eV wide. Within that stretch it comes nearest at 1.50 eV, where ε is −20 + 30i at 46° from a and 27 + 39i at 23° from c."]}, "run_times": {"this_property": ["r²SCAN single point with independent-particle optics (9 atoms, 288 k-points, 144-point k-mesh for the optics, 132 bands, k·p interpolation between the k-points): 1.9 min on 4 vCPUs (AMD EPYC)."]}}